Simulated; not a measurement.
{"series": "the step X–H + H₂O → X–OH + H₂ (X is the site's own atom), at the dangling bonds in a stack of HfO₂/SiO₂ on Si₀.₇₅Ge₀.₂₅(001)", "what_changes": "the site", "about": "These values are gathered from the members' own records, and the series may have further members that aren't given here. A pair of members is compared in the methods that have both. The methods disagree on it if two put it in opposite orders, each by more than any stated margin, and it's otherwise too close to tell if one is within that margin. Signs are counted likewise. A percentage is null where the mean size is within the margin. Agreement between methods doesn't show that they're right.", "quantities": [{"quantity": "the barrier from the start, in eV", "methods_and_checks": ["Plane-wave PAW DFT, with waves that fade out about a cutoff of 510 eV and end at 561, the one k-point (¼, ¼, ¼) and 0.01 eV of Gaussian smearing. A learned potential proposed each route, and r²SCAN and HSE06 each relaxed its ends and its elastic band, unless a member's note says otherwise. The other hybrids are single points on HSE06's path, and the other functionals on r²SCAN's. Each member has its own lowest route, so the partner atoms can differ, as well as what the series changes. A route has a start and an end. Each is this route's own local minimum, with the reactants or the products side by side, and their lowest form can lie well under it. Against 10 measured activation energies of H₂'s reaction with dangling bonds and of the H's loss, with zero-point terms, HSE06 was 0.35 eV off on average (16% of their size). That missed our marks, but beat predicting no change between like cases. The others' mean misses were: HISS 0.36 eV (17%), r²SCAN 0.39 eV (18%). At the Si and Ge of a channel, its barriers counted from H₂ in the gas were on average 0.33 eV too low (21%), and its energies to free an H atom 0.48 eV too high (18%). Some of the measured barriers count from H₂ dissolved in the oxide, which could move that first error by 0.1 eV (6%) either way. Those are all in Si, SiGe, SiC or SiO₂, and no other material's, passivant's or step's energy was checked."], "members": [{"member": "a dangling bond on Si, backed by one Ge, one O and one Si, at H102, 0.6 Å into the Si₀.₇₅Ge₀.₂₅ from interface 1, the upper (001) face of Si₀.₇₅Ge₀.₂₅ under SiO₂", "note": "In HSE06 the molecule starts bonded to Hf140, 1.46 eV under the separated parts, so the barrier from the start includes freeing it from there. In r²SCAN another route's end, with the products placed otherwise, lies 0.75 eV under this one's, so the barrier from there is that much higher.", "HSE06": 3.39, "HISS": 3.59, "r²SCAN": 3.35, "r²SCAN+rVV10": 3.32, "RPBE": 3.23}, {"member": "a dangling bond on Si, backed by two Ge and one O, at H114, 0.4 Å into the Si₀.₇₅Ge₀.₂₅ from interface 4, the lower (001) face of Si₀.₇₅Ge₀.₂₅ under SiO₂", "note": "In HSE06 the molecule starts bonded to Hf266, 1.16 eV under the separated parts, so the barrier from the start includes freeing it from there. In HSE06 the path passes a well of at least 0.22 eV, so it is more than one step, and only one of its tops was climbed. In r²SCAN another route's end, with the products placed otherwise, lies 0.59 eV under this one's, so the barrier from there is that much higher.", "HSE06": 2.43, "HISS": 2.62, "r²SCAN": 2.42, "r²SCAN+rVV10": 2.44, "RPBE": 2.28}, {"member": "a dangling bond on Si, backed by two Ge and one Si, at H116, 0.6 Å into the Si₀.₇₅Ge₀.₂₅ from interface 4, the lower (001) face of Si₀.₇₅Ge₀.₂₅ under SiO₂", "HSE06": 1.67, "HISS": 1.82, "r²SCAN": 1.56, "r²SCAN+rVV10": 1.54, "RPBE": 1.51}, {"member": "a dangling bond on Si, backed by two Si and one Ge, at H104, 0.4 Å into the Si₀.₇₅Ge₀.₂₅ from interface 1, the upper (001) face of Si₀.₇₅Ge₀.₂₅ under SiO₂", "note": "In HSE06 the molecule starts bonded to Hf140, 1.46 eV under the separated parts, so the barrier from the start includes freeing it from there. In r²SCAN the path passes a well of at least 0.84 eV, so it is more than one step, and only one of its tops was climbed. In r²SCAN another route's end, with the products placed otherwise, lies 0.79 eV under this one's, so the barrier from there is that much higher.", "HSE06": 3.01, "HISS": 3.25, "r²SCAN": 2.95, "r²SCAN+rVV10": 2.96, "RPBE": 2.71}], "agreement": {"margin": 0.05, "all methods": {"on_each_member's_sign": {"agree": 4, "disagree": 0}, "on_each_pair's_order": {"agree": 6, "disagree": 0}}, "HISS against HSE06": {"on_each_member's_sign": {"agree": 4, "disagree": 0}, "on_each_pair's_order": {"agree": 6, "disagree": 0}, "mean_difference": 0.195, "mean_absolute_difference_as_percent_of_the_mean_size": 7.4, "mean_absolute_difference_in_changes_between_members_as_percent_of_their_mean_size": 4.9}, "r²SCAN against HSE06": {"on_each_member's_sign": {"agree": 4, "disagree": 0}, "on_each_pair's_order": {"agree": 6, "disagree": 0}, "mean_difference": -0.055, "mean_absolute_difference_as_percent_of_the_mean_size": 2.1, "mean_absolute_difference_in_changes_between_members_as_percent_of_their_mean_size": 5.6}, "r²SCAN+rVV10 against HSE06": {"on_each_member's_sign": {"agree": 4, "disagree": 0}, "on_each_pair's_order": {"agree": 6, "disagree": 0}, "mean_difference": -0.06, "mean_absolute_difference_as_percent_of_the_mean_size": 2.5, "mean_absolute_difference_in_changes_between_members_as_percent_of_their_mean_size": 7.7}, "RPBE against HSE06": {"on_each_member's_sign": {"agree": 4, "disagree": 0}, "on_each_pair's_order": {"agree": 6, "disagree": 0}, "mean_difference": -0.193, "mean_absolute_difference_as_percent_of_the_mean_size": 7.3, "mean_absolute_difference_in_changes_between_members_as_percent_of_their_mean_size": 7.8}}}, {"quantity": "the reverse barrier, in eV", "methods_and_checks": ["Plane-wave PAW DFT, with waves that fade out about a cutoff of 510 eV and end at 561, the one k-point (¼, ¼, ¼) and 0.01 eV of Gaussian smearing. A learned potential proposed each route, and r²SCAN and HSE06 each relaxed its ends and its elastic band, unless a member's note says otherwise. The other hybrids are single points on HSE06's path, and the other functionals on r²SCAN's. Each member has its own lowest route, so the partner atoms can differ, as well as what the series changes. A route has a start and an end. Each is this route's own local minimum, with the reactants or the products side by side, and their lowest form can lie well under it. Against 10 measured activation energies of H₂'s reaction with dangling bonds and of the H's loss, with zero-point terms, HSE06 was 0.35 eV off on average (16% of their size). That missed our marks, but beat predicting no change between like cases. The others' mean misses were: HISS 0.36 eV (17%), r²SCAN 0.39 eV (18%). At the Si and Ge of a channel, its barriers counted from H₂ in the gas were on average 0.33 eV too low (21%), and its energies to free an H atom 0.48 eV too high (18%). Some of the measured barriers count from H₂ dissolved in the oxide, which could move that first error by 0.1 eV (6%) either way. Those are all in Si, SiGe, SiC or SiO₂, and no other material's, passivant's or step's energy was checked."], "members": [{"member": "a dangling bond on Si, backed by one Ge, one O and one Si, at H102, 0.6 Å into the Si₀.₇₅Ge₀.₂₅ from interface 1, the upper (001) face of Si₀.₇₅Ge₀.₂₅ under SiO₂", "note": "In HSE06 the molecule starts bonded to Hf140, 1.46 eV under the separated parts, so the barrier from the start includes freeing it from there. In r²SCAN another route's end, with the products placed otherwise, lies 0.75 eV under this one's, so the barrier from there is that much higher.", "HSE06": 1.54, "HISS": 1.67, "r²SCAN": 1.53, "r²SCAN+rVV10": 1.5, "RPBE": 1.37}, {"member": "a dangling bond on Si, backed by two Ge and one O, at H114, 0.4 Å into the Si₀.₇₅Ge₀.₂₅ from interface 4, the lower (001) face of Si₀.₇₅Ge₀.₂₅ under SiO₂", "note": "In HSE06 the molecule starts bonded to Hf266, 1.16 eV under the separated parts, so the barrier from the start includes freeing it from there. In HSE06 the path passes a well of at least 0.22 eV, so it is more than one step, and only one of its tops was climbed. In r²SCAN another route's end, with the products placed otherwise, lies 0.59 eV under this one's, so the barrier from there is that much higher.", "HSE06": 1.44, "HISS": 1.58, "r²SCAN": 1.44, "r²SCAN+rVV10": 1.44, "RPBE": 1.37}, {"member": "a dangling bond on Si, backed by two Ge and one Si, at H116, 0.6 Å into the Si₀.₇₅Ge₀.₂₅ from interface 4, the lower (001) face of Si₀.₇₅Ge₀.₂₅ under SiO₂", "HSE06": 1.73, "HISS": 1.94, "r²SCAN": 1.72, "r²SCAN+rVV10": 1.71, "RPBE": 1.54}, {"member": "a dangling bond on Si, backed by two Si and one Ge, at H104, 0.4 Å into the Si₀.₇₅Ge₀.₂₅ from interface 1, the upper (001) face of Si₀.₇₅Ge₀.₂₅ under SiO₂", "note": "In HSE06 the molecule starts bonded to Hf140, 1.46 eV under the separated parts, so the barrier from the start includes freeing it from there. In r²SCAN the path passes a well of at least 0.84 eV, so it is more than one step, and only one of its tops was climbed. In r²SCAN another route's end, with the products placed otherwise, lies 0.79 eV under this one's, so the barrier from there is that much higher.", "HSE06": 1.45, "HISS": 1.66, "r²SCAN": 1.47, "r²SCAN+rVV10": 1.46, "RPBE": 1.27}], "agreement": {"margin": 0.05, "all methods": {"on_each_member's_sign": {"agree": 4, "disagree": 0}, "on_each_pair's_order": {"agree": 3, "disagree": 1, "too_close_to_tell": 2}}, "HISS against HSE06": {"on_each_member's_sign": {"agree": 4, "disagree": 0}, "on_each_pair's_order": {"agree": 4, "disagree": 0, "too_close_to_tell": 2}, "mean_difference": 0.172, "mean_absolute_difference_as_percent_of_the_mean_size": 11.2, "mean_absolute_difference_in_changes_between_members_as_percent_of_their_mean_size": 32.3}, "r²SCAN against HSE06": {"on_each_member's_sign": {"agree": 4, "disagree": 0}, "on_each_pair's_order": {"agree": 5, "disagree": 0, "too_close_to_tell": 1}, "mean_difference": 0.0, "mean_absolute_difference_as_percent_of_the_mean_size": 0.6, "mean_absolute_difference_in_changes_between_members_as_percent_of_their_mean_size": 10.4}, "r²SCAN+rVV10 against HSE06": {"on_each_member's_sign": {"agree": 4, "disagree": 0}, "on_each_pair's_order": {"agree": 4, "disagree": 0, "too_close_to_tell": 2}, "mean_difference": -0.0125, "mean_absolute_difference_as_percent_of_the_mean_size": 1.1, "mean_absolute_difference_in_changes_between_members_as_percent_of_their_mean_size": 17.7}, "RPBE against HSE06": {"on_each_member's_sign": {"agree": 4, "disagree": 0}, "on_each_pair's_order": {"agree": 4, "disagree": 0, "too_close_to_tell": 2}, "mean_difference": -0.152, "mean_absolute_difference_as_percent_of_the_mean_size": 9.9, "mean_absolute_difference_in_changes_between_members_as_percent_of_their_mean_size": 38.5}}}, {"quantity": "the reaction energy, in eV", "methods_and_checks": ["Plane-wave PAW DFT, with waves that fade out about a cutoff of 510 eV and end at 561, the one k-point (¼, ¼, ¼) and 0.01 eV of Gaussian smearing. A learned potential proposed each route, and r²SCAN and HSE06 each relaxed its ends and its elastic band, unless a member's note says otherwise. The other hybrids are single points on HSE06's path, and the other functionals on r²SCAN's. Each member has its own lowest route, so the partner atoms can differ, as well as what the series changes. A route has a start and an end. Each is this route's own local minimum, with the reactants or the products side by side, and their lowest form can lie well under it. Against 10 measured activation energies of H₂'s reaction with dangling bonds and of the H's loss, with zero-point terms, HSE06 was 0.35 eV off on average (16% of their size). That missed our marks, but beat predicting no change between like cases. The others' mean misses were: HISS 0.36 eV (17%), r²SCAN 0.39 eV (18%). At the Si and Ge of a channel, its barriers counted from H₂ in the gas were on average 0.33 eV too low (21%), and its energies to free an H atom 0.48 eV too high (18%). Some of the measured barriers count from H₂ dissolved in the oxide, which could move that first error by 0.1 eV (6%) either way. Those are all in Si, SiGe, SiC or SiO₂, and no other material's, passivant's or step's energy was checked."], "members": [{"member": "a dangling bond on Si, backed by one Ge, one O and one Si, at H102, 0.6 Å into the Si₀.₇₅Ge₀.₂₅ from interface 1, the upper (001) face of Si₀.₇₅Ge₀.₂₅ under SiO₂", "note": "In HSE06 the molecule starts bonded to Hf140, 1.46 eV under the separated parts, so the barrier from the start includes freeing it from there. In r²SCAN another route's end, with the products placed otherwise, lies 0.75 eV under this one's, so the barrier from there is that much higher.", "HSE06": 1.85, "HISS": 1.92, "r²SCAN": 1.83, "r²SCAN+rVV10": 1.83, "RPBE": 1.87}, {"member": "a dangling bond on Si, backed by two Ge and one O, at H114, 0.4 Å into the Si₀.₇₅Ge₀.₂₅ from interface 4, the lower (001) face of Si₀.₇₅Ge₀.₂₅ under SiO₂", "note": "In HSE06 the molecule starts bonded to Hf266, 1.16 eV under the separated parts, so the barrier from the start includes freeing it from there. In HSE06 the path passes a well of at least 0.22 eV, so it is more than one step, and only one of its tops was climbed. In r²SCAN another route's end, with the products placed otherwise, lies 0.59 eV under this one's, so the barrier from there is that much higher.", "HSE06": 0.99, "HISS": 1.05, "r²SCAN": 0.98, "r²SCAN+rVV10": 1.0, "RPBE": 0.91}, {"member": "a dangling bond on Si, backed by two Ge and one Si, at H116, 0.6 Å into the Si₀.₇₅Ge₀.₂₅ from interface 4, the lower (001) face of Si₀.₇₅Ge₀.₂₅ under SiO₂", "HSE06": -0.06, "HISS": -0.12, "r²SCAN": -0.17, "r²SCAN+rVV10": -0.17, "RPBE": -0.03}, {"member": "a dangling bond on Si, backed by two Si and one Ge, at H104, 0.4 Å into the Si₀.₇₅Ge₀.₂₅ from interface 1, the upper (001) face of Si₀.₇₅Ge₀.₂₅ under SiO₂", "note": "In HSE06 the molecule starts bonded to Hf140, 1.46 eV under the separated parts, so the barrier from the start includes freeing it from there. In r²SCAN the path passes a well of at least 0.84 eV, so it is more than one step, and only one of its tops was climbed. In r²SCAN another route's end, with the products placed otherwise, lies 0.79 eV under this one's, so the barrier from there is that much higher.", "HSE06": 1.56, "HISS": 1.6, "r²SCAN": 1.48, "r²SCAN+rVV10": 1.5, "RPBE": 1.45}], "agreement": {"margin": 0.05, "all methods": {"on_each_member's_sign": {"agree": 3, "disagree": 0, "too_close_to_tell": 1}, "on_each_pair's_order": {"agree": 6, "disagree": 0}}, "HISS against HSE06": {"on_each_member's_sign": {"agree": 4, "disagree": 0}, "on_each_pair's_order": {"agree": 6, "disagree": 0}, "mean_difference": 0.0275, "mean_absolute_difference_as_percent_of_the_mean_size": 5.2, "mean_absolute_difference_in_changes_between_members_as_percent_of_their_mean_size": 6.5}, "r²SCAN against HSE06": {"on_each_member's_sign": {"agree": 4, "disagree": 0}, "on_each_pair's_order": {"agree": 6, "disagree": 0}, "mean_difference": -0.055, "mean_absolute_difference_as_percent_of_the_mean_size": 4.9, "mean_absolute_difference_in_changes_between_members_as_percent_of_their_mean_size": 5.7}, "r²SCAN+rVV10 against HSE06": {"on_each_member's_sign": {"agree": 4, "disagree": 0}, "on_each_pair's_order": {"agree": 6, "disagree": 0}, "mean_difference": -0.045, "mean_absolute_difference_as_percent_of_the_mean_size": 4.5, "mean_absolute_difference_in_changes_between_members_as_percent_of_their_mean_size": 6.3}, "RPBE against HSE06": {"on_each_member's_sign": {"agree": 3, "disagree": 0, "too_close_to_tell": 1}, "on_each_pair's_order": {"agree": 6, "disagree": 0}, "mean_difference": -0.035, "mean_absolute_difference_as_percent_of_the_mean_size": 5.4, "mean_absolute_difference_in_changes_between_members_as_percent_of_their_mean_size": 8.3}}}, {"quantity": "the top's height over the separated reactants, with the site neutral, any molecule in the gas and any carrier at the band edge of Si₀.₇₅Ge₀.₂₅, in eV", "methods_and_checks": ["Plane-wave PAW DFT, with waves that fade out about a cutoff of 510 eV and end at 561, the one k-point (¼, ¼, ¼) and 0.01 eV of Gaussian smearing. A learned potential proposed each route, and r²SCAN and HSE06 each relaxed its ends and its elastic band, unless a member's note says otherwise. The other hybrids are single points on HSE06's path, and the other functionals on r²SCAN's. Each member has its own lowest route, so the partner atoms can differ, as well as what the series changes. A route has a start and an end. Each is this route's own local minimum, with the reactants or the products side by side, and their lowest form can lie well under it. Against 10 measured activation energies of H₂'s reaction with dangling bonds and of the H's loss, with zero-point terms, HSE06 was 0.35 eV off on average (16% of their size). That missed our marks, but beat predicting no change between like cases. The others' mean misses were: HISS 0.36 eV (17%), r²SCAN 0.39 eV (18%). At the Si and Ge of a channel, its barriers counted from H₂ in the gas were on average 0.33 eV too low (21%), and its energies to free an H atom 0.48 eV too high (18%). Some of the measured barriers count from H₂ dissolved in the oxide, which could move that first error by 0.1 eV (6%) either way. Those are all in Si, SiGe, SiC or SiO₂, and no other material's, passivant's or step's energy was checked."], "members": [{"member": "a dangling bond on Si, backed by one Ge, one O and one Si, at H102, 0.6 Å into the Si₀.₇₅Ge₀.₂₅ from interface 1, the upper (001) face of Si₀.₇₅Ge₀.₂₅ under SiO₂", "note": "In HSE06 the molecule starts bonded to Hf140, 1.46 eV under the separated parts, so the barrier from the start includes freeing it from there. In r²SCAN another route's end, with the products placed otherwise, lies 0.75 eV under this one's, so the barrier from there is that much higher.", "HSE06": 1.93, "HISS": 2.0, "r²SCAN": 1.71, "r²SCAN+rVV10": 1.48, "RPBE": 2.25}, {"member": "a dangling bond on Si, backed by two Ge and one O, at H114, 0.4 Å into the Si₀.₇₅Ge₀.₂₅ from interface 4, the lower (001) face of Si₀.₇₅Ge₀.₂₅ under SiO₂", "note": "In HSE06 the molecule starts bonded to Hf266, 1.16 eV under the separated parts, so the barrier from the start includes freeing it from there. In HSE06 the path passes a well of at least 0.22 eV, so it is more than one step, and only one of its tops was climbed. In r²SCAN another route's end, with the products placed otherwise, lies 0.59 eV under this one's, so the barrier from there is that much higher.", "HSE06": 1.27, "HISS": 1.33, "r²SCAN": 1.06, "r²SCAN+rVV10": 0.86, "RPBE": 1.61}, {"member": "a dangling bond on Si, backed by two Ge and one Si, at H116, 0.6 Å into the Si₀.₇₅Ge₀.₂₅ from interface 4, the lower (001) face of Si₀.₇₅Ge₀.₂₅ under SiO₂", "HSE06": 2.11, "HISS": 2.21, "r²SCAN": 1.79, "r²SCAN+rVV10": 1.56, "RPBE": 2.42}, {"member": "a dangling bond on Si, backed by two Si and one Ge, at H104, 0.4 Å into the Si₀.₇₅Ge₀.₂₅ from interface 1, the upper (001) face of Si₀.₇₅Ge₀.₂₅ under SiO₂", "note": "In HSE06 the molecule starts bonded to Hf140, 1.46 eV under the separated parts, so the barrier from the start includes freeing it from there. In r²SCAN the path passes a well of at least 0.84 eV, so it is more than one step, and only one of its tops was climbed. In r²SCAN another route's end, with the products placed otherwise, lies 0.79 eV under this one's, so the barrier from there is that much higher.", "HSE06": 1.54, "HISS": 1.66, "r²SCAN": 1.31, "r²SCAN+rVV10": 1.11, "RPBE": 1.73}], "agreement": {"margin": 0.05, "all methods": {"on_each_member's_sign": {"agree": 4, "disagree": 0}, "on_each_pair's_order": {"agree": 6, "disagree": 0}}, "HISS against HSE06": {"on_each_member's_sign": {"agree": 4, "disagree": 0}, "on_each_pair's_order": {"agree": 6, "disagree": 0}, "mean_difference": 0.0875, "mean_absolute_difference_as_percent_of_the_mean_size": 5.1, "mean_absolute_difference_in_changes_between_members_as_percent_of_their_mean_size": 7.2}, "r²SCAN against HSE06": {"on_each_member's_sign": {"agree": 4, "disagree": 0}, "on_each_pair's_order": {"agree": 6, "disagree": 0}, "mean_difference": -0.245, "mean_absolute_difference_as_percent_of_the_mean_size": 14.3, "mean_absolute_difference_in_changes_between_members_as_percent_of_their_mean_size": 11.7}, "r²SCAN+rVV10 against HSE06": {"on_each_member's_sign": {"agree": 4, "disagree": 0}, "on_each_pair's_order": {"agree": 6, "disagree": 0}, "mean_difference": -0.46, "mean_absolute_difference_as_percent_of_the_mean_size": 26.9, "mean_absolute_difference_in_changes_between_members_as_percent_of_their_mean_size": 15.1}, "RPBE against HSE06": {"on_each_member's_sign": {"agree": 4, "disagree": 0}, "on_each_pair's_order": {"agree": 6, "disagree": 0}, "mean_difference": 0.29, "mean_absolute_difference_as_percent_of_the_mean_size": 16.9, "mean_absolute_difference_in_changes_between_members_as_percent_of_their_mean_size": 15.8}}}]}